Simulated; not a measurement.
{"formula": "Ca4MgAu", "space_group": "F-43m", "property": "electric field gradients and quadrupole couplings", "method": {"name": "r²SCAN", "program": "dft", "known_error": "These runs use's own PAW data, which differ from the ground state's."}, "notes": ["The gradients are for atoms at rest. Vzz is the tensor's principal value of largest size. A coupling is the size of eQVzz/h, for the isotope's tabulated quadrupole moment Q (Stone, IAEA, INDC(NDS)-0833, 2021). A site's number counts its element's sites in the structure's order.", "Spin–orbit coupling is left out, which can move the gradients at and beside Au. In our tests it moved some heavy elements' by next to nothing, and Bi's in Bi₂Se₃ by over half."], "caution": "Some of these results are doubtful; see the notes after them.", "structure": {"cell": {"a": 14.633}, "sites": [["Ca", "16e", 0.0969, 0.0969, 0.0969], ["Ca", "24f", 0.3094, 0, 0], ["Ca", "24g", 0.5556, 0.25, 0.25], ["Mg", "16e", 0.3273, 0.3273, 0.3273], ["Au", "16e", 0.8902, 0.8902, 0.8902]], "relaxed_in": "r²SCAN", "starting_structure": "a calculated one from the Materials Cloud three-dimensional crystals database, as copied in the data set Massive Atomic Diversity"}, "values": {"sites": {"Ca1": {"Vzz_1e21_V_per_m2": 0.17, "asymmetry": 0.0, "isotope": "43Ca", "quadrupole_coupling_size_MHz": 0.171, "highest_NQR_line_MHz": 0.037}, "Ca2": {"Vzz_1e21_V_per_m2": -0.5, "asymmetry": 0.75, "isotope": "43Ca", "quadrupole_coupling_size_MHz": 0.497, "highest_NQR_line_MHz": 0.1}, "Ca3": {"Vzz_1e21_V_per_m2": -2.53, "asymmetry": 0.01, "isotope": "43Ca", "quadrupole_coupling_size_MHz": 2.49, "highest_NQR_line_MHz": 0.534}, "Mg": {"Vzz_1e21_V_per_m2": -0.5, "asymmetry": 0.0, "isotope": "25Mg", "quadrupole_coupling_size_MHz": 2.42, "highest_NQR_line_MHz": 0.727}, "Au": {"Vzz_1e21_V_per_m2": 16.7, "asymmetry": 0.0, "Vzz_axis": "along ⟨111⟩", "isotope": "197Au", "quadrupole_coupling_size_MHz": 221, "highest_NQR_line_MHz": 110}}}, "ground_state": {"method": "r²SCAN", "program": "dft", "energy_above_hull_meV_per_atom": 0, "magnetic_order": "none"}, "notes_on_the_results": {"notes": ["Among the atoms of Au, Vzz lies along 4 different directions.", "By Löwdin's projections in the DFT code, Au's d orbitals hold 9.68 electrons, and dxy + dx²−y² − (dxz + dyz)/2 − dz² is 0.00, with z along the axis of Vzz. These counts move charge from anions to cations, so they compare only between sites with like neighbours, and to about 0.03 electron. A positive imbalance makes Vzz more positive, but uneven p orbitals, which aren't counted, often outweigh it.", "The gradient at Au is less sure than the known error says. Those of linear gold(I) were 11 to 38% too small, and those of square-planar gold(III) up to 1.9 mm/s off, most of all where the measured one is near zero.", "At Ca1, Ca2, Ca3 and Mg, a coarser mesh of k-points may change the gradient by up to a quarter, or by 0.04 × 10²¹ V/m² where it is small."]}, "run_times": {"this_property": ["r²SCAN single point with electric field gradients (24 atoms, 6×6×6 k-mesh): 3.0 min on 4 vCPUs (Intel Xeon).", "r²SCAN single point with electric field gradients on a coarser k-mesh as a check (24 atoms, 5×5×5 k-mesh): 2.2 min on 4 vCPUs (Intel Xeon).", "r²SCAN single point (24 atoms, 5×5×5 k-mesh): 15 s on 16 vCPUs (AMD EPYC).", "Together these used 25 vCPU-minutes."]}}